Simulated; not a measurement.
{"formula": "Fe3PtAl4", "space_group": "Pmmm", "property": "relaxed structure and formation energy", "method": {"name": "r²SCAN", "program": "dft", "known_error": "On magnetic metals in our tests, it missed measured formation enthalpies by 0.08 eV per atom and volumes by 2% on average. Its competing phases and elements may have used any of our builds. Put on one zero, their energies agreed within 0.13 meV per atom in nine of ten, but about one magnetic run in fifty ended in another state."}, "notes": ["A learned potential took the relaxation's first steps, and DFT finished it. No distortion of lower symmetry was looked for, except any that an order of spins or orbitals brings, so the crystal may be unstable against one.", "The values with spin–orbit coupling rest on a further run, with no atom moved and the spins started along c. All the others leave it out.", "The hull is built from a list of measured and predicted phases of these elements, in the same method. Most of those were relaxed by a learned potential and then loosely by DFT, which in a few left the potential's cell as it was.", "In our tests the cohesive energies of 22 transition metals missed by 0.4 eV per atom on average, and a compound carries its elements' errors in proportion.", "The states at the Fermi level are averaged over about 0.1 eV.", "A label such as Fe1 counts that element's sites, in the structure's order.", "The formation energy is relative to ferromagnetic bcc Fe, fcc Pt and fcc Al.", "r²SCAN puts the magnetic metals Cr, Fe and Co too low in energy beside many of their compounds, so one that has been made can seem unstable, most of all where that element is among its competing phases. In our tests, the formation energies of CoSb, Co₂P, Zr₂Co, HfCo₂, FeGe, FeSi and Cr₃Si lay about 0.1 to 0.2 eV per atom above measured ones, but those of Pt's alloys with Cr or Fe (CrPt₃, FePt, FePt₃ and Fe₃Pt) lay about as far below.", "r²SCAN can give a metal moments that are too large, or that the real one lacks, and can choose the wrong order."], "caution": "Some of these results are doubtful; see the notes after them.", "structure": {"cell": {"a": 3.429, "b": 3.908, "c": 7.792}, "sites": [["Fe", "1a", 0, 0, 0], ["Fe", "2r", 0, 0.5, 0.2461], ["Pt", "1c", 0, 0, 0.5], ["Al", "1f", 0.5, 0.5, 0], ["Al", "1h", 0.5, 0.5, 0.5], ["Al", "2s", 0.5, 0, 0.2433]], "relaxed_in": "r²SCAN", "before_relaxation": {"source": "a guess, made by putting other elements into a known structure and scaling its cell", "space_group": "Pmmm", "cell": {"a": 2.979, "b": 4.089, "c": 8.204}, "sites": [["Fe", "1a", 0, 0, 0], ["Fe", "2r", 0, 0.5, 0.2553], ["Pt", "1c", 0, 0, 0.5], ["Al", "1f", 0.5, 0.5, 0], ["Al", "1h", 0.5, 0.5, 0.5], ["Al", "2s", 0.5, 0, 0.2412]]}}, "values": {"formation_energy_eV_per_atom": -0.435, "energy_above_hull_meV_per_atom": 73, "cohesive_energy_eV_per_atom": 4.69, "band_gap_eV": 0.0, "states_at_fermi_level_per_eV_per_atom": 0.25, "unenhanced_sommerfeld_coefficient_mJ_per_K2_per_mol_of_atoms": 0.58, "density_g_per_cm3": 7.48, "volume_Å3_per_atom": 13.05, "magnetic_order": "antiferromagnetic", "kind_of_order_is_decided_in_this_method": true, "net_moment_μB_per_formula_unit": 0.0, "formation_energy_with_spin_orbit_eV_per_atom": -0.43, "band_gap_with_spin_orbit_eV": 0.0, "states_at_fermi_level_with_spin_orbit_per_eV_per_atom": 0.25, "dimensions_of_bonding": 3, "is_polar": false, "nearest_neighbours_Å": {"Fe–Al": 2.56, "Pt–Al": 2.6}, "neighbours": {"Fe1": "8 Al (4 at 2.56 and 4 at 2.60 Å) and 4 Fe at 2.74 Å [cuboctahedron]", "Fe2": "8 Al (2 at 2.57, 4 at 2.60 and 2 at 2.62 Å), 2 Fe at 2.74 Å and 2 Pt at 2.78 Å [cuboctahedron]", "Pt": "8 Al (4 at 2.60 and 4 at 2.63 Å) and 4 Fe at 2.78 Å [cuboctahedron]", "Al1": "8 Fe (4 at 2.57 and 4 at 2.60 Å) and 4 Al at 2.72 Å [cuboctahedron]", "Al2": "4 Pt at 2.60 Å, 4 Fe at 2.62 Å and 4 Al at 2.80 Å [cuboctahedron]", "Al3": "6 Fe (2 at 2.56 and 4 at 2.60 Å), 2 Pt at 2.63 Å and 4 Al (2 at 2.72 and 2 at 2.80 Å) [cuboctahedron]"}, "shortest_distances_of_other_pairs_Å": {"Pt–Pt": 3.43}, "lowest_mixture_of_other_formulas": [{"formula": "Fe2Al", "space_group": "P-3m1", "share_of_atoms": 0.45, "formation_energy_eV_per_atom": -0.227, "structure_is_from": "Alexandria"}, {"formula": "PtAl2", "space_group": "Fm-3m", "share_of_atoms": 0.375, "formation_energy_eV_per_atom": -0.966, "structure_is_from": "the Materials Project"}, {"formula": "Fe3Al4", "space_group": "C2/m", "share_of_atoms": 0.175, "formation_energy_eV_per_atom": -0.251, "structure_is_by_analogy": true}], "energy_above_that_mixture_meV_per_atom": 73}, "notes_on_the_results": {"notes": ["The crystal's relaxation moved far from the starting structure.", "Another structure of this formula, one from Alexandria in space group P4/mmm, lies 2 meV per atom above the crystal, which counts as a tie, and its volume is about 2% smaller.", "Its electrons could fill whole bands, but these overlap the next by at least 1.78 eV."]}, "run_times": {"relaxation_and_ground_state": ["The learned potential PET-OMat, first guess at the structure, which DFT may not use (8 atoms): 15 s on 4 vCPUs (Intel Xeon).", "r²SCAN single point, 18 runs: from 9 s (8 atoms, 252 k-points, spin-polarised, light settings) to 46 s (16 atoms, 144 k-points, spin-polarised, light settings) on 4 vCPUs (Intel Xeon), summing to 5.7 min.", "r²SCAN single point, 22 runs (spin-polarised): from 4 s (16 atoms, 168 k-points, light settings) to 28 s (16 atoms, 192 k-points, light settings) on 16 vCPUs, summing to 4.5 min.", "r²SCAN relaxation, 9 runs (spin-polarised): from 7 s (8 atoms, 336 k-points, 7 steps) to 37 s (16 atoms, 180 k-points, 6 steps) on 16 vCPUs, summing to 3.5 min.", "r²SCAN single point with band energies (16 atoms, 440 k-points, bands at 212 k-points, spin-polarised): 49 s on 16 vCPUs (Intel Xeon).", "r²SCAN single point with density of states (16 atoms, 98 k-points, 784-point k-mesh for the density of states, spin-polarised): 13 s on 16 vCPUs (AMD EPYC).", "r²SCAN+SOC single point with density of states (16 atoms, 98 k-points, 784-point k-mesh for the density of states): 2.9 min on 16 vCPUs (Intel Xeon).", "Together these used 3.6 vCPU-hours."]}}